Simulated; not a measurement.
{"formula": "SrY2Ag2", "space_group": "P4/mbm", "property": "optical response and colour of a metal", "method": {"name": "r²SCAN", "program": "dft", "known_error": "In our tests on 21 metals, its reflectance near 633 nm missed the measured one by 4 percentage points in the median, but by 19 to 28 in copper, TiN and AuAl₂, and in an earlier test by 38 in VN."}, "notes": ["The spectrum is that of independent particles, without local fields or spin–orbit coupling. The free electrons' damping isn't calculated, but taken as 0.1 eV. The transitions between bands are smeared by 0.1 eV, and their lifetimes, which would smooth peaks and dips, are left out.", "A reflectance is a flat surface's at normal incidence, and the colour is that of its mirror reflection in daylight. They and ε are means over polarisations. The film is free-standing and has that mean ε, and the sunlight is AM1.5G. The sphere is far smaller than the wavelength, and a value for a range is a mean over photon energy.", "r²SCAN puts the filled d bands of Ag too high, so any transitions from them begin too low, in a true metal by some tenths of an eV.", "The lowest plasmon is taken as the first energy at which ε₁ rises through zero with an ε₂ under 2, or under 5 if that zero is sharp. The strongest peak of energy loss can lie far higher. Over 8 eV ε₁ often grazes zero, so the plasmon can be many eV wide, and another zero could have counted. Its energy hasn't been tested against measurement."], "values": {"unscreened_plasma_energy_of_free_electrons_eV": 2.38, "least_unscreened_plasma_energy_over_polarisations_eV": 2.21, "polarisation_of_plasmon_and_onset": "along c", "lowest_plasmon_eV": 10.68, "interband_onset_eV": null, "reflectance_percent": {"450 nm": 48, "550 nm": 58, "633 nm": 60, "650 nm": 62}, "permittivity_at_633_nm": {"ε1": -7.1, "ε2": 9.5}, "interband_ε2": {"0.5 eV": 88, "0.75 eV": 49, "1 eV": 39, "1.25 eV": 22, "1.5 eV": 16, "2 eV": 9.1, "3 eV": 4.7, "5 eV": 4.7}, "plasmonic_quality_−ε1/ε2_at_633_nm": 0.75, "colour_CIELAB": {"L*": 80, "a*": -1, "b*": 9, "C*": 9}, "sunlight_absorbed_by_an_opaque_piece_percent": 37, "daylight_through_a_10_nm_film_percent": 45, "width_of_hyperbolic_range_eV": 0.0, "absorption_of_a_small_sphere_in_water_um2_per_um3": {"400 to 700 nm": 39, "700 to 1350 nm": 6.1}, "mean_interband_ε2_from_800_to_2500_nm": 39}, "structure": {"cell": {"a": 8.466, "c": 3.97}, "sites": [["Sr", "2a", 0, 0, 0], ["Y", "4h", 0.1539, 0.6539, 0.5], ["Ag", "4g", 0.3723, 0.8723, 0]], "relaxed_in": "r²SCAN", "starting_structure": "a calculated one from the Alexandria database"}, "ground_state": {"method": "r²SCAN", "program": "dft", "energy_above_hull_meV_per_atom": 134, "magnetic_order": "none"}, "notes_on_the_results": {"notes": ["The free electrons' plasma energy is 2.38 eV (2.2 across c and 2.7 along c). The plasmon is given for light polarised along c, where the crystal conducts best. That polarisation's ε₁ first rises through zero at 3.66 eV, but with an ε₂ of 2.8 that is too damped to count as a plasmon. With such a loss a zero counts only if its width is under a fifth of its energy, and this one's width is 0.91 eV. The lowest zero that is sharp, or has little loss, is the plasmon at 10.68 eV.", "Up to 8 eV, the mean ε₂ of the transitions between bands has a local peak of 5.4 at 4.7 eV. For light polarised along c, the ε₂ of the transitions between bands is already over 1 at 0.3 eV, the lowest energy that is looked at, so no onset is given. A clear window, in which it stays under 1 just above the plasmon, is looked for only where the plasmon lies under 5 eV.", "At 633 nm, by axis, ε is −5.2 + 8.9i across c and −11 + 11i along c. Depending on the polarisation, it reflects 56% across c and 69% along c, a contrast of 13 points.", "Between 0.5 and 5 eV, a small sphere of it in water absorbs with its most prominent peak at 2.92 eV, where its cross-section for each volume is 63 μm² per μm³ and ε is −2.7 + 3.4i for the polarisation that absorbs most. The sphere's plasmon needs ε₁ near −3.5 and a small ε₂.", "From 5.45 eV to 5.95 eV, ε₁ is negative for one polarisation and positive for another, and that is the widest of several such stretches. But to count as hyperbolic it has to be larger in size than ε₂ in both, and no such range is 0.05 eV wide. Within that stretch it comes nearest at 5.64 eV, where ε is 1.1 + 4.4i across c and −1.8 + 5.1i along c."]}, "run_times": {"this_property": ["r²SCAN single point with independent-particle optics (10 atoms, 275 k-points, 180 bands, k·p interpolation between the k-points): 2.6 min on 4 vCPUs (Intel Xeon)."]}}